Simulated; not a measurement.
{"property": "adsorption energy beyond DFT", "adsorbate": "H2O", "adsorbate_name": "water", "adsorbate_formula": "H2O", "surface": "a free monolayer of MoS₂", "series": ["Adsorption of the hydrides of C, N, O and F on a free monolayer of MoS₂, changing the element", "Adsorption of the hydrides of group 16 on a free monolayer of MoS₂, changing the element", "Adsorption of water and the alcohols, ROH, on a free monolayer of MoS₂, changing the group R", "Adsorption of OHx on a free monolayer of MoS₂, changing the number of H", "Adsorption of oxidants on a free monolayer of MoS₂, changing the oxidant", "Adsorption of H2O on layered materials, changing the material"], "definition": "The energy of the slab with one adsorbate, less those of the relaxed clean slab and the free adsorbate, so that a negative one means binding. It has no zero-point, thermal or spin–orbit term.", "slab": "The sheet has the bulk crystal's lattice, and one atom is held so that it can't drift. Its cell has 32 S and 16 Mo, and one adsorbate on one side, which is 0.72 per nm².", "structures": "A value beyond DFT is from single points on r²SCAN+rVV10's lattice and structures, and not at its own minimum. The structure with the adsorbate is the lowest found in which it stays whole, from poses that learned potentials proposed. No atom of it is within bonding distance of the surface, and it has no ordinary hydrogen bond.", "methods": {"RPA": "Exact exchange and the RPA's correlation on PBEsol's orbitals, with PAW, cutoffs of 570 eV for the orbitals and 200 eV for the response, and the DFT code's own corrections for that cutoff and for the mesh. It takes the whole slab, without spin, in a cell 18 Å high, with the k-point (0.5, 0.5), and the free adsorbate in a box. rSE adds renormalised single excitations.", "the functionals": "Plane-wave PAW DFT, with a dipole correction and Gaussian smearing of 0.01 eV, extrapolated to none. r²SCAN+rVV10 relaxed the slabs at a cutoff of 570 eV with a shifted 2×2 mesh. rev-vdW-DF2, RPBE-D3, HSE06-D3 and ωB97M-V are self-consistent single points on those structures, at 510 eV (570 for ωB97M-V). D3 is the dftd3 library's, with zero damping for RPBE and Becke–Johnson damping for HSE06. The free adsorbate is in a box, at Γ. The DFT code's cutoffs are the middle of a smooth edge, and its single points have its search for lower electronic states. The slab's runs have no spin, and that with the adsorbate was tested for a magnetic state."}, "known_errors": {"beyond DFT": "This sort of face and adsorbate is unchecked against measurements. In 76 adsorptions on covalent faces, mostly weak ones (with a median of 0.4 eV), correcting a cluster to CCSD(T) moved RPA+rSE by 0.03 eV (6%) on average, and the RPA alone lay 0.09 eV (17%) from the result. In tests of convergence alone, a finer mesh or a higher response cutoff moved the RPA by 0.01 eV (1%) on average.", "the functionals": "Against 9 measured energies of hydrocarbons, N₂ and CO on graphite or graphene, r²SCAN+rVV10 passed our check. It missed them by 0.01 eV on average (3% of their mean), and changes between like cases by 0.02 eV (7%). The other methods' errors in the energies were 6% in rev-vdW-DF2 and 6% in RPBE-D3. No other layered crystal was checked, so this case counts as unchecked. In 76 adsorptions of molecules on silicon and, less often, its oxide and nitride, mostly weak ones, the mean differences from our values corrected to CCSD(T) were 8% (0.05 eV) for r²SCAN+rVV10, 10% for rev-vdW-DF2, 12% for ωB97M-V, 15% for RPBE-D3 and 17% for HSE06-D3. In 70 random cases, two searches that were at least as thorough as this one differed by over 0.05 eV in five (by up to 1.2 eV, or about 50%), and in a sixth only one of them found a minimum with the molecule whole. So a lower structure is missed in a few per cent or more. In 25 cases, 1.3 to 2 times the area moved the energy by 0.02 eV on average (1%), and 0.19 at most. In 27 cases on nine crystalline faces, a slab half as thick again moved it by 0.01 eV on average (1%) and 0.08 at most, but on rutile TiO₂(110) the thickness moved it by up to 0.3 eV (12%)."}, "doubts": ["Some of these results are doubtful; see the notes after them."], "adsorption_energy_eV": {"RPA+rSE": -0.14, "RPA": -0.07, "r²SCAN+rVV10": -0.14, "rev-vdW-DF2": -0.13, "RPBE-D3": -0.14, "HSE06-D3": -0.16, "ωB97M-V": -0.14}, "agreement": "All the methods agree on the sign.", "parts_of_RPA+rSE_eV": {"without_correlation": 0.2, "RPA_correlation": -0.27, "single_excitations": -0.07}, "structure": {"about": "In Å, from the slab's nearest atom, with z along the outward normal.", "cell_ang": [[12.693, 0.0, 0.0], [-6.346, 10.992, 0.0], [0.0, 0.0, 20.0]], "adsorbate": ["O -1.63 -0.90 2.91", "H -1.56 -1.82 2.64", "H -0.80 -0.50 2.62"], "nearest_atoms_of_the_slab": ["S 0.00 0.00 0.00", "S -1.59 -2.75 0.00", "S -3.18 0.00 0.00", "S 1.58 -2.75 0.00", "S -1.59 2.74 0.00", "S -4.76 -2.75 0.00", "Mo 0.00 -1.83 -1.55", "Mo -1.59 0.91 -1.55", "Mo -3.18 -1.83 -1.55", "S 3.17 0.00 0.00"]}, "notes_on_the_results": {"doubts": ["Single excitations make 45% or more of RPA+rSE's value, and in such cases it has mostly bound more strongly than CCSD(T), by about a quarter."]}, "run_times": ["the RPA on PBEsol's orbitals, in the DFT code, 2 runs (48 to 51 atoms): 45 s each on one H200.", "the RPA on PBEsol's orbitals, for the free adsorbate, in the DFT code (3 atoms): 14 s on one H200."]}